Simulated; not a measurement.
{"formula": "Ni2Se3", "space_group": "R-3c", "property": "orbital make-up of the electronic states", "method": {"name": "r²SCAN, with Löwdin's projections of the states", "program": "our DFT code", "known_error": "In our tests on 61 crystals, our DFT code and VASP agreed within 0.05 eV on a centre and 1 point on a share nine times in ten, but another choice of orbitals often changes a share by 10 to 60% of itself, and typically moves a centre by 0.1 eV, or by 0.3 for an early metal's d and 0.7 for a metal's p."}, "notes": ["Our DFT code projects the states on free atoms' orbitals, made orthogonal by Löwdin's method, and our own script averages over energy, so counts and shares are approximate.", "A shell's centre is the mean energy of the middle 80% of its filled states, over all its element's atoms, and its marks are the means around their 10% and 90% points. Its count includes its share of the bonds, so a formally empty shell has one too.", "Energies are from the Fermi level, and states are counted down to −12 eV, or −17 for Se 4p. A shell may have gaps between its marks, so its centre is a mean and needn't be a level. Weight in a distant band can pull a mark far out, and the centre too.", "Densities of states are of both spins, and are converged to about 5%, except beside narrow peaks and in dips. Those at the Fermi level are averaged over about 0.1 eV, so beside a steep edge they take in its tail.", "The rest of the states lies in shells that aren't named, such as most elements' outer s, or in no orbital, as between the atoms. Most metals' empty p shells aren't projected on, so their neighbours' counts and shares take in part of that weight.", "These states are calculated without spin–orbit coupling, which would split Se 4p.", "The remaining notes are on the crystal's structure and ground state.", "Without a U, r²SCAN can turn an insulating sulfide or selenide with moments into a metal, as r²SCAN did GaV₄S₈ in our tests, though most such metals had no gap in HSE06 either."], "caution": "The crystal's structure or ground state is in some doubt; see the notes after the results.", "values": {"filled_shells": {"Ni 3d": {"electrons_per_atom": 8.7, "centre_eV": -2.45, "lower_mark_eV": -4.3, "upper_mark_eV": -1.1}, "Se 4p": {"electrons_per_atom": 4.4, "centre_eV": -3.87, "lower_mark_eV": -6.4, "upper_mark_eV": -1.0}}, "states_at_the_fermi_level_per_eV_per_atom": 0.49, "mean_states_per_eV_per_atom_in_ranges_from_the_fermi_level": {"−1.5 to 0 eV": 0.66, "−0.3 to 0 eV": 0.54, "0 to 0.3 eV": 0.51, "0 to 1.5 eV": 0.64}, "shares_at_the_fermi_level_percent": {"Se 4p": 50, "Ni 3d": 44, "the rest": 6}, "states_at_the_fermi_level_per_eV_per_atom_of_its_element": {"Ni 3d": 0.54, "Se 4p": 0.41}}, "structure": {"cell": {"a": 6.12, "c": 16.05}, "sites": [["Ni", "12c", 0, 0, 0.1529], ["Se", "18e", 0.3065, 0, 0.25]], "relaxed_in": "r²SCAN", "starting_structure": "a calculated one from the Open Quantum Materials Database"}, "ground_state": {"method": "r²SCAN", "program": "our DFT code", "energy_above_hull_meV_per_atom": 53, "magnetic_order": "antiferromagnetic", "kind_of_order_is_decided_in_this_method": false}, "notes_on_the_results": {"notes": ["Within 1.5 eV of the Fermi level the density of states, per eV and atom and averaged over about 0.1 eV, is highest (1.21) at the lower end of that range. Within 1.5 eV of the Fermi level it is lowest (0.47) at −0.85 eV.", "The remaining notes are on the crystal's structure and ground state.", "Another structure of this formula, one from OQMD in space group P-31c, lies 20 meV per atom below the crystal.", "The magnetic order is undecided, since the lowest states are too close to rank with confidence. DFT often gives a metal weak moments that the real one lacks, so this one's may not be real.", "In its magnetic order, a distortion strains the crystal by up to 0.3%, which is averaged out in the structure that is given."]}, "run_times": {"this_property": ["Our DFT code, r²SCAN single point with density of states (20 atoms, 144 k-points, 880-point k-mesh for the density of states, spin-polarised): 4.8 min on 16 vCPUs (AMD EPYC)."]}}